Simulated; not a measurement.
{"formula": "Ag3ThI8", "space_group": "R-3m", "property": "band gap", "method": {"name": "HSE06, without phonons or spin–orbit coupling", "program": "dft", "known_error": "In our tests HSE06 and r²SCAN disagreed on which magnets are half-metals, as on Co₂MnSi and Co₂FeSi, and we have no test of one spin's gap against measurement."}, "notes": ["HSE06 exaggerates a metal's splitting of the spins, and can make a half-metal of one that really has no such gap, or no moments.", "The calculation keeps the crystal's symmetry, so it could miss a gap that needs orbitals or charges to order, or atoms to pair.", "The remaining notes are on the crystal's structure and ground state.", "Without a U, r²SCAN+rVV10 can turn an insulating oxide or halide with moments into a metal.", "r²SCAN+rVV10 can give a metal moments that are too large, or that the real one lacks, and can choose the wrong order."], "caution": "The crystal's structure or ground state is in some doubt; see the notes after the results.", "values": {"band_gap_eV": 0.0, "gap_of_one_spin_eV": 3.3, "sizes_of_the_largest_moments_within_atomic_spheres_μB": {"I": 0.17}}, "structure": {"cell": {"a": 8.502, "c": 20.915}, "sites": [["Ag", "9d", 0.5, 0, 0.5], ["Th", "3b", 0, 0, 0.5], ["I", "6c", 0, 0, 0.2384], ["I", "18h", 0.1658, 0.8342, 0.5893]], "relaxed_in": "r²SCAN+rVV10", "starting_structure": "a calculated one from the Alexandria database"}, "ground_state": {"method": "r²SCAN+rVV10", "program": "dft", "energy_above_hull_meV_per_atom": 28, "band_gap_eV": 0.0, "band_gap_with_spin_orbit_eV": 0.0, "magnetic_order": "ferromagnetic", "kind_of_order_is_decided_in_this_method": false}, "notes_on_the_results": {"notes": ["It is a half-metal in HSE06: the majority spin has a gap of 3.30 eV, with the Fermi level about 0.2 eV above the gap's lower edge.", "In r²SCAN+rVV10 it isn't a half-metal.", "The remaining notes are on the crystal's structure and ground state.", "The magnetic order is undecided, since a rougher run with opposed spins, which are slight within the atomic spheres, ended near or below parallel spins and wasn't followed up.", "The ground state's Fermi level lies about 0.1 eV below a gap of about 2.6 eV, with 1 hole between them for every 12 atoms.", "Spin–orbit coupling takes the ground state's density of states at the Fermi level from 0.70 to 0.92 per eV per atom. So large a change may come from a sharp peak, and is then unreliable."]}, "run_times": {"this_property": ["HSE06 single point with band energies (12 atoms, 50 k-points, bands at 7 k-points, spin-polarised): 3.8 min on 16 vCPUs (Intel Xeon).", "PBEsol+U single point (12 atoms, 9 k-points, spin-polarised): 15 s on 4 vCPUs (Intel Xeon).", "HSE06 single point (12 atoms, 50 k-points, spin-polarised): 2.2 min on 16 vCPUs (Intel Xeon).", "Together these used 98 vCPU-minutes."]}}